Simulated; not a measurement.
{"formula": "Hf3TiIn", "space_group": "Cmcm", "property": "electric field gradients and quadrupole couplings", "method": {"name": "r²SCAN", "program": "dft", "known_error": "In our tests on 74 crystals, 83 quadrupole couplings of various elements lay typically 10% from the measured ones, and within 25% four times in five, though small ones can be far off."}, "notes": ["The gradients are for atoms at rest. Vzz is the tensor's principal value of largest size. A coupling is the size of eQVzz/h, for the isotope's tabulated quadrupole moment Q (Stone, IAEA, INDC(NDS)-0833, 2021). A site's number counts its element's sites in the structure's order.", "Spin–orbit coupling is left out, which can move the gradients at and beside Hf and In. In our tests it moved some heavy elements' by next to nothing, and Bi's in Bi₂Se₃ by over half."], "caution": "Some of these results are doubtful; see the notes after them.", "structure": {"cell": {"a": 4.16, "b": 22.954, "c": 4.395}, "sites": [["Hf", "4c", 0, 0.0501, 0.25], ["Hf", "4c", 0, 0.6585, 0.25], ["Hf", "4c", 0, 0.8443, 0.25], ["Ti", "4c", 0, 0.2524, 0.25], ["In", "4c", 0, 0.4445, 0.25]], "relaxed_in": "r²SCAN", "starting_structure": "a calculated one from the Alexandria database"}, "values": {"sites": {"Hf1": {"Vzz_1e21_V_per_m2": -11.4, "asymmetry": 0.88, "isotope": "177Hf", "quadrupole_coupling_size_MHz": 931, "highest_NQR_line_MHz": 183}, "Hf2": {"Vzz_1e21_V_per_m2": -10.4, "asymmetry": 0.3, "isotope": "177Hf", "quadrupole_coupling_size_MHz": 850, "highest_NQR_line_MHz": 181}, "Hf3": {"Vzz_1e21_V_per_m2": -3.99, "asymmetry": 0.61, "isotope": "177Hf", "quadrupole_coupling_size_MHz": 325, "highest_NQR_line_MHz": 66.9}, "Ti": {"Vzz_1e21_V_per_m2": -1.3, "asymmetry": 0.93, "isotope": "49Ti", "quadrupole_coupling_size_MHz": 7.76, "highest_NQR_line_MHz": 1.51}, "In": {"Vzz_1e21_V_per_m2": 6.88, "asymmetry": 0.6, "Vzz_axis": "along b", "isotope": "115In", "quadrupole_coupling_size_MHz": 128, "highest_NQR_line_MHz": 20.8}}}, "ground_state": {"method": "r²SCAN", "program": "dft", "energy_above_hull_meV_per_atom": 56, "magnetic_order": "none"}, "notes_on_the_results": {"notes": ["By Löwdin's projections, In's p orbital along the axis of Vzz holds 0.82 electrons, and the two across it 0.89 each on average. These counts move charge from anions to cations, so they compare only between sites with like neighbours, and to about 0.03 electron. In our tests an imbalance of under 0.2 electron followed the gradient poorly.", "At Hf1, Hf2, Hf3 and Ti, a coarser mesh of k-points may change the gradient by up to a quarter, or by 0.04 × 10²¹ V/m² where it is small.", "Where the asymmetry is near 1, Vzz's sign and axis say little."]}, "run_times": {"this_property": ["r²SCAN single point with electric field gradients, 2 runs (10 atoms): 36 s (900 k-points) and 51 s (1,920 k-points) on 16 vCPUs.", "r²SCAN single point (10 atoms, 480 k-points): 2.4 min on 4 vCPUs (Intel Xeon).", "Together these used 33 vCPU-minutes."]}}